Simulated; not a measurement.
{"formula": "ZnP3", "space_group": "Pmmn", "property": "orbital make-up of the electronic states", "method": {"name": "r²SCAN, with Löwdin's projections of the states", "program": "our DFT code", "known_error": "In our tests on 61 crystals, our DFT code and VASP agreed within 0.05 eV on a centre and 1 point on a share nine times in ten, but another choice of orbitals often changes a share by 10 to 60% of itself, and typically moves a centre by 0.1 eV, or by 0.3 for an early metal's d and 0.7 for a metal's p."}, "notes": ["Our DFT code projects the states on free atoms' orbitals, made orthogonal by Löwdin's method, and our own script averages over energy, so counts and shares are approximate.", "A shell's centre is the mean energy of the middle 80% of its filled states, over all its element's atoms, and its marks are the means around their 10% and 90% points. Its count includes its share of the bonds, so a formally empty shell has one too.", "In our tests against measurement (in arXiv:1505.05245 and arXiv:2007.11150), r²SCAN put the d states of Zn and Cd 1.6 to 3.2 eV too high.", "Energies are from the Fermi level, and states are counted down to −17 eV. A shell may have gaps between its marks, so its centre is a mean and needn't be a level. Weight in a distant band can pull a mark far out, and the centre too.", "Densities of states are of both spins, and are converged to about 5%, except beside narrow peaks and in dips. Those at the Fermi level are averaged over about 0.1 eV, so beside a steep edge they take in its tail.", "The rest of the states lies in shells that aren't named, such as most elements' outer s, or in no orbital, as between the atoms. Most metals' empty p shells aren't projected on, so their neighbours' counts and shares take in part of that weight."], "values": {"filled_shells": {"Zn 3d": {"electrons_per_atom": 10.0, "centre_eV": -7.77, "lower_mark_eV": -8.1, "upper_mark_eV": -7.2}, "P 3p": {"electrons_per_atom": 3.7, "centre_eV": -4.81, "lower_mark_eV": -10.1, "upper_mark_eV": -1.6}}, "states_at_the_fermi_level_per_eV_per_atom": 0.073, "mean_states_per_eV_per_atom_in_ranges_from_the_fermi_level": {"−1.5 to 0 eV": 0.18, "−0.3 to 0 eV": 0.082, "0 to 0.3 eV": 0.073, "0 to 1.5 eV": 0.16}, "shares_at_the_fermi_level_percent": {"P 3p": 69, "the rest": 31}, "states_at_the_fermi_level_per_eV_per_atom_of_its_element": {"Zn 3d": 0.001, "P 3p": 0.067}}, "structure": {"origin_choice": 2, "cell": {"a": 4.195, "b": 7.269, "c": 4.863}, "sites": [["Zn", "2a", 0.25, 0.25, 0.0842], ["P", "2b", 0.25, 0.75, 0.1544], ["P", "4e", 0.25, 0.0022, 0.4044]], "relaxed_in": "r²SCAN", "starting_structure": "a calculated one from the Alexandria database"}, "ground_state": {"method": "r²SCAN", "program": "our DFT code", "energy_above_hull_meV_per_atom": 69, "magnetic_order": "none"}, "notes_on_the_results": {"notes": ["Within 1.5 eV of the Fermi level the density of states, per eV and atom and averaged over about 0.1 eV, is highest (0.38) at the upper end of that range. Within 1.5 eV of the Fermi level it is lowest (0.072) at +0.20 eV."]}, "run_times": {"this_property": ["Our DFT code, r²SCAN single point with density of states (8 atoms, 315 k-points, 2,016-point k-mesh for the density of states): 12 s on 16 vCPUs (AMD EPYC)."]}}